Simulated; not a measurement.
{"formula": "RbLaSi(CN2)4", "space_group": "I-4", "property": "large polarons", "method": {"name": "r²SCAN, by Fröhlich's model and Feynman's solution of it, from the band masses, the Born charges and the vibrations at Γ", "program": "dft", "known_error": "In our tests on six simple semiconductors and halides, the electrons' coupling lay within 20% of the value that follows from measurements in five (listed by Devreese, arXiv:cond-mat/0004497) and was half of it in CuCl (whose measured phonon we took from memory), and holes, edges of d or f bands and compounds of Pb, Bi or Po weren't tested."}, "notes": ["Masses are in electron masses, at the polar phonons' energy from each band edge, and α is the Fröhlich coupling. The model leaves out short-range forces, which can trap a carrier whatever its α.", "Here k is in the reciprocal vectors of the cell that is given.", "The remaining notes are on the crystal's structure and ground state.", "The gap in r²SCAN is typically 20 to 30% too narrow, by our tests."], "caution": "Some of these results are doubtful; see the notes after them.", "structure": {"cell": {"a": 8.516, "c": 6.865}, "sites": [["Rb", "2a", 0, 0, 0], ["La", "2c", 0, 0.5, 0.25], ["Si", "2d", 0, 0.5, 0.75], ["C", "8g", 0.1896, 0.2759, 0.632], ["N", "8g", 0.0956, 0.6222, 0.9089], ["N", "8g", 0.1566, 0.7446, 0.3338]], "relaxed_in": "r²SCAN", "starting_structure": "a calculated one from the Materials Project"}, "values": {"electron_frohlich_coupling": null, "electron_polaron_binding_meV": null, "electron_polaron_mass_m_e": null, "hole_frohlich_coupling": null, "hole_polaron_binding_meV": null, "hole_polaron_mass_m_e": null, "mean_longitudinal_polar_phonon_meV": null}, "ground_state": {"method": "r²SCAN", "program": "dft", "energy_above_hull_meV_per_atom": 23, "magnetic_order": "none"}, "notes_on_the_results": {"notes": ["A polar vibration is so soft that the coupling depends on small errors in the forces. The lowest polar one lies at 28 cm⁻¹, and its kinetic energy is 78% Rb. Adding (2.5 meV)² to the square of each vibration's energy changes the coupling by more than our limit of 8%.", "ε∞ is 3.07 and ε₀ is 10.1, and 1/ε∞ − 1/ε₀, as a mean over directions, is 0.227. The longitudinal polar modes that screen most lie between 7 and 106 meV. One mean stands for them only roughly. Of all this, only ε∞ counts as a value.", "Electrons, at Γ: the conductivity mass is 0.92, and α uses ⟨√m⟩² = 4.4. Summed over the polar modes, α is 11.63, and with a mean phonon of 31 meV the length √(ħ/2mω) is 5.3 Å. The polaron is bound by 530 meV, and its mass is 4.7. With the band's anisotropy, the coupling is taken to add to the polaron's mass as α = 5.46 would in a round band. By direction and band, the masses run from about 2.8 to 24 or more, so one mass stands for them only roughly. The polaron's binding and mass are unsure, since so strongly coupled a carrier may well trap itself and hop, which a large polaron's model doesn't describe. None of these numbers for the electrons counts as a value, since they rest on that soft vibration, and since in some directions their band turns back short of the energy at which its mass is fitted, which can make the conductivity mass several times too light, and since in r²SCAN another valley at a point near k = (0.51, 0.01, 0.15), or a flat stretch of the band, lies within 0.05 eV of their edge, and the model leaves that out.", "Holes, at a point near k = (0, 0, 0.22): the conductivity mass is 5.8, and α uses ⟨√m⟩² = 6.3. Summed over the polar modes, α is 14.64, and with a mean phonon of 29 meV the length √(ħ/2mω) is 4.5 Å. The polaron is bound by 748 meV, and its mass is 4600. By direction and band, the masses run from about 4.4 to 14 or more, so one mass stands for them only roughly. The polaron's binding and mass are unsure, since so strongly coupled a carrier may well trap itself and hop, which a large polaron's model doesn't describe. None of these numbers for the holes counts as a value, since they rest on that soft vibration, and since in r²SCAN another valley at the zone-boundary point k = (1, 0, 0), or a flat stretch of the band, lies within 0.05 eV of their edge, and the model leaves that out.", "The stiffness against its softest strain is too small, or too uncertain, to tell whether the structure is mechanically stable."]}, "run_times": {"this_property": ["r²SCAN DFPT Γ-point phonons, permittivity and Born charges with their ground state (15 atoms, 45 k-points, further k-points of its own for the field's response): 26 s on 16 vCPUs (AMD EPYC).", "r²SCAN single point with band energies, 7 runs (15 atoms, 45 k-points): from 10 s (bands at 1 k-point) to 26 s (bands at 49 k-points) on 4 vCPUs (AMD EPYC), summing to 1.8 min.", "r²SCAN single point with band energies (15 atoms, 45 k-points, bands at 99 k-points): 16 s on 16 vCPUs (AMD EPYC).", "Together these used 18 vCPU-minutes."]}}